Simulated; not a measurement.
{"formula": "K2Hg(CN)4", "space_group": "Fd-3m", "property": "formation and cohesive energy", "units": {"formation energy": "eV per atom", "cohesive energy": "eV per atom"}, "notes": ["These energies are for 0 K, without zero-point motion, and without spin–orbit coupling unless their method names it.", "The starting structure is a calculated one from the Materials Project, with 22 atoms in the primitive cell.", "A method without structure_from relaxed the crystal itself. Its time sums all of its runs on this crystal, with any search of magnetic orders. A method with structure_from starts from that ground state, whose runs its time leaves out, and so does one with relaxed_again_from, which then relaxes the crystal by its own method. Runs on elements and free atoms, which many crystals share, are mostly left out too. Machines differ, so like runs' times can differ severalfold. K-points are counted before symmetry."], "calculated": {"the local density approximation": [{"method": "LDA", "program": "our DFT code", "notes": ["Its PAW files were made for PBE, and in tests two programs' LDA formation energies typically differed by 0.01 eV per atom, and by 0.02 in oxides."], "values": {"formation energy": 0.063}, "vCPU_hours": 0.074, "longest_run": "Our DFT code, LDA relaxation (22 atoms, 3×3×3 k-mesh, 6 steps): 11 s on 4 vCPUs (AMD EPYC)"}], "GGAs": [{"method": "BLYP", "program": "our DFT code", "values": {"formation energy": -0.035}, "vCPU_hours": 0.068, "longest_run": "Our DFT code, BLYP single point with band energies (22 atoms, 16 k-points, bands at 22 k-points): 12 s on 4 vCPUs (AMD EPYC)"}, {"method": "PBE", "program": "our DFT code", "values": {"formation energy": 0.036}, "vCPU_hours": 0.076, "longest_run": "Our DFT code, PBE single point with band energies (22 atoms, 16 k-points, bands at 22 k-points): 13 s on 4 vCPUs (AMD EPYC)"}, {"method": "PBEsol", "program": "our DFT code", "values": {"formation energy": 0.081}, "vCPU_hours": 0.071, "longest_run": "Our DFT code, PBEsol single point with band energies (22 atoms, 16 k-points, bands at 22 k-points): 11 s on 4 vCPUs (AMD EPYC)"}, {"method": "revPBE", "program": "our DFT code", "values": {"formation energy": 0.046}, "vCPU_hours": 0.073, "longest_run": "Our DFT code, revPBE single point with band energies (22 atoms, 16 k-points, bands at 22 k-points): 14 s on 4 vCPUs (AMD EPYC)"}, {"method": "RPBE", "program": "our DFT code", "values": {"formation energy": 0.036}, "vCPU_hours": 0.071, "longest_run": "Our DFT code, RPBE single point with band energies (22 atoms, 16 k-points, bands at 22 k-points): 13 s on 4 vCPUs (AMD EPYC)", "notes_on_the_results": {"notes": ["Its formation energy is from bcc K (space group Im-3m), fcc Hg (space group Fm-3m, not its usual form), graphite (space group P6_3/mmc) and N₂ molecules."]}}], "GGAs with dispersion forces": [{"method": "BEEF-vdW", "program": "VASP 6.6.1", "values": {"formation energy": -0.012}, "notes_on_the_results": {"notes": ["Its formation energy is from bcc K (space group Im-3m), fcc Hg (space group Fm-3m, not its usual form; BEEF-vdW hardly binds mercury, so this is a much expanded insulator, and not the metal), graphite (space group P6_3/mmc) and N₂ molecules."]}}, {"method": "optB86b-vdW", "program": "VASP 6.6.1", "values": {"formation energy": 0.015}}, {"method": "optB88-vdW", "program": "VASP 6.6.1", "values": {"formation energy": -0.024}}, {"method": "PBE+D3", "program": "our DFT code", "values": {"formation energy": 0.045}, "vCPU_hours": 0.069, "longest_run": "Our DFT code, PBE+D3 relaxation (22 atoms, 16 k-points, 6 steps): 13 s on 4 vCPUs (AMD EPYC)"}, {"method": "rev-vdW-DF2", "program": "VASP 6.6.1", "values": {"formation energy": 0.024}}, {"method": "revPBE+D3", "program": "our DFT code", "values": {"formation energy": 0.053}, "vCPU_hours": 0.066, "longest_run": "Our DFT code, revPBE+D3 single point with band energies (22 atoms, 16 k-points, bands at 22 k-points): 12 s on 4 vCPUs (AMD EPYC)"}, {"method": "rVV10", "program": "VASP 6.6.1", "values": {"formation energy": 0.006}}, {"method": "vdW-DF-cx", "program": "VASP 6.6.1", "values": {"formation energy": 0.037}}, {"method": "vdW-DF2", "program": "VASP 6.6.1", "values": {"formation energy": -0.098}, "notes_on_the_results": {"notes": ["Its formation energy is from bcc K (space group Im-3m), fcc Hg (space group Fm-3m, not its usual form), graphite (space group P6_3/mmc) and N₂ molecules."]}}, {"method": "vdW-DF3-opt2", "program": "VASP 6.6.1", "values": {"formation energy": 0.024}}], "meta-GGAs": [{"method": "LAK", "program": "VASP 6.6.1", "values": {"formation energy": 0.018}, "notes_on_the_results": {"notes": ["Its formation energy is from bcc K (space group Im-3m), fcc Hg (space group Fm-3m, not its usual form), graphite (space group P6_3/mmc) and N₂ molecules."]}}, {"method": "MS2", "program": "VASP 6.6.1", "values": {"formation energy": 0.067}}, {"method": "revTPSS", "program": "VASP 6.6.1", "notes": ["In our tests this functional took one or more elements, which it isn't run on, to energies that seem too low by over 0.1 eV per atom. A compound could do the same."], "values": {"formation energy": 0.019}}, {"method": "r²SCAN", "program": "our DFT code", "values": {"formation energy": -0.01, "cohesive energy": 4.72}, "vCPU_hours": 0.14, "longest_run": "Our DFT code, r²SCAN single point with band energies (22 atoms, 16 k-points, bands at 22 k-points): 16 s on 16 vCPUs (Intel Xeon)"}, {"method": "r²SCAN", "program": "VASP 6.6.1", "values": {"formation energy": -0.01, "cohesive energy": 4.71}}, {"method": "r²SCAN+D3", "program": "our DFT code", "values": {"formation energy": -0.008}, "vCPU_hours": 0.1, "longest_run": "Our DFT code, r²SCAN+D3 relaxation (22 atoms, 16 k-points, 5 steps): 13 s on 4 vCPUs (AMD EPYC)"}, {"method": "r²SCAN+D4", "program": "our DFT code", "values": {"formation energy": -0.004}, "vCPU_hours": 0.1, "longest_run": "Our DFT code, r²SCAN+D4 relaxation (22 atoms, 16 k-points, 5 steps): 13 s on 4 vCPUs (AMD EPYC)"}, {"method": "r²SCAN+rVV10", "program": "our DFT code", "values": {"formation energy": 0.001, "cohesive energy": 4.78}, "vCPU_hours": 0.14, "longest_run": "Our DFT code, r²SCAN+rVV10 relaxation (22 atoms, 16 k-points, 6 steps): 14 s on 4 vCPUs (AMD EPYC)"}, {"method": "SCAN", "program": "VASP 6.6.1", "values": {"formation energy": 0.0}}, {"method": "r²SCAN+rVV10, corrected for spin–orbit coupling", "program": "our DFT code", "structure_from": "r²SCAN+rVV10", "spin_orbit_shift_from": {"formation energy": "r²SCAN+rVV10+SOC in our DFT code"}, "values": {"formation energy": -0.007}, "vCPU_hours": 0.036, "longest_run": "Our DFT code, r²SCAN+rVV10+SOC single point with band energies (22 atoms, 16 k-points, bands at 9 k-points): 8 s on 16 vCPUs (AMD EPYC)"}, {"method": "r²SCAN, corrected for spin–orbit coupling", "program": "our DFT code", "structure_from": "r²SCAN", "spin_orbit_shift_from": {"formation energy": "r²SCAN+SOC in our DFT code"}, "values": {"formation energy": -0.019}, "vCPU_hours": 0.044, "longest_run": "Our DFT code, r²SCAN+SOC single point with band energies (22 atoms, 16 k-points, bands at 9 k-points): 10 s on 16 vCPUs (AMD EPYC)"}], "hybrid functionals": [{"method": "B3LYP", "program": "our DFT code", "values": {"formation energy": -0.054}, "vCPU_hours": 0.28, "longest_run": "Our DFT code, B3LYP relaxation (22 atoms, 2×2×2 k-mesh, 6 steps): 28 s on 16 vCPUs (AMD EPYC)"}, {"method": "HSE06", "program": "our DFT code", "values": {"formation energy": 0.032}, "vCPU_hours": 0.35, "longest_run": "Our DFT code, HSE06 relaxation (22 atoms, 2×2×2 k-mesh, 5 steps): 45 s on 16 vCPUs (Intel Xeon)"}, {"method": "HSE06+D3", "program": "our DFT code", "values": {"formation energy": 0.043}, "vCPU_hours": 0.29, "longest_run": "Our DFT code, HSE06+D3 relaxation (22 atoms, 2×2×2 k-mesh, 4 steps): 17 s on 16 vCPUs (AMD EPYC)"}, {"method": "HSEsol", "program": "our DFT code", "values": {"formation energy": 0.061}, "vCPU_hours": 0.6, "longest_run": "Our DFT code, HSEsol relaxation (22 atoms, 2×2×2 k-mesh, 3 steps): 87 s on 16 vCPUs (Intel Xeon)"}, {"method": "PBE0", "program": "our DFT code", "values": {"formation energy": 0.024}, "vCPU_hours": 0.27, "longest_run": "Our DFT code, PBE0 relaxation (22 atoms, 2×2×2 k-mesh, 5 steps): 27 s on 16 vCPUs (AMD EPYC)"}, {"method": "r²SCAN0", "program": "our DFT code", "values": {"formation energy": -0.014}, "vCPU_hours": 0.28, "longest_run": "Our DFT code, r²SCAN0 relaxation (22 atoms, 2×2×2 k-mesh, 5 steps): 32 s on 16 vCPUs (AMD EPYC)"}, {"method": "r²SCANh", "program": "our DFT code", "values": {"formation energy": -0.011}, "vCPU_hours": 0.36, "longest_run": "Our DFT code, r²SCANh relaxation (22 atoms, 2×2×2 k-mesh, 5 steps): 51 s on 16 vCPUs (Intel Xeon)"}, {"method": "HSE06, corrected for spin–orbit coupling", "program": "our DFT code", "structure_from": "HSE06", "spin_orbit_shift_from": {"formation energy": "r²SCAN+SOC in our DFT code"}, "values": {"formation energy": 0.023}, "vCPU_hours": 0.16, "longest_run": "Our DFT code, HSE06+SOC single point (22 atoms, 2×2×2 k-mesh): 25 s on 16 vCPUs (AMD EPYC)"}]}, "without_a_value": [{"methods": ["AM05 in VASP"], "why": "It ran, and gave no value of this that we count. Its report says: Elemental C couldn't be calculated in AM05, so there is no formation energy."}, {"methods": ["OFR2 in VASP"], "why": "Our set-up doesn't run it."}]}